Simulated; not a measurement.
{"formula": "ZrPd5Au2", "space_group": "Pbam", "property": "electric field gradients and quadrupole couplings", "method": {"name": "r²SCAN", "program": "our DFT code", "known_error": "These runs use's own PAW data, which differ from the ground state's."}, "notes": ["The gradients are for atoms at rest. Vzz is the tensor's principal value of largest size. A coupling is the size of eQVzz/h, for the isotope's tabulated quadrupole moment Q (Stone, IAEA, INDC(NDS)-0833, 2021). A site's number counts its element's sites in the structure's order.", "Spin–orbit coupling is left out, which can move the gradients at and beside Au. In our tests it moved some heavy elements' by next to nothing, and Bi's in Bi₂Se₃ by over half."], "caution": "Some of these results are doubtful; see the notes after them.", "values": {"sites": {"Zr": {"Vzz_1e21_V_per_m2": 3.95, "asymmetry": 0.44, "isotope": "91Zr", "quadrupole_coupling_size_MHz": 16.8, "highest_NQR_line_MHz": 4.87}, "Pd1": {"Vzz_1e21_V_per_m2": 13.0, "asymmetry": 0.01, "isotope": "105Pd", "quadrupole_coupling_size_MHz": 207, "highest_NQR_line_MHz": 62.0}, "Pd2": {"Vzz_1e21_V_per_m2": 7.1, "asymmetry": 0.26, "isotope": "105Pd", "quadrupole_coupling_size_MHz": 113, "highest_NQR_line_MHz": 33.5}, "Pd3": {"Vzz_1e21_V_per_m2": -5.99, "asymmetry": 0.04, "isotope": "105Pd", "quadrupole_coupling_size_MHz": 95.7, "highest_NQR_line_MHz": 28.7}, "Au": {"Vzz_1e21_V_per_m2": -9.63, "asymmetry": 0.17, "Vzz_axis": "at 56° to its shortest bond (to Pd)", "isotope": "197Au", "quadrupole_coupling_size_MHz": 127, "highest_NQR_line_MHz": 64.0}}}, "structure": {"cell": {"a": 5.652, "b": 11.245, "c": 4.06}, "sites": [["Zr", "2a", 0, 0, 0], ["Pd", "2c", 0, 0.5, 0], ["Pd", "4g", 0.0112, 0.2424, 0], ["Pd", "4h", 0.2407, 0.8791, 0.5], ["Au", "4h", 0.2334, 0.6291, 0.5]], "relaxed_in": "r²SCAN", "starting_structure": "a calculated one from the Alexandria database"}, "ground_state": {"method": "r²SCAN", "program": "our DFT code", "energy_above_hull_meV_per_atom": 21, "magnetic_order": "none"}, "notes_on_the_results": {"notes": ["By Löwdin's projections in our DFT code, Au's d orbitals hold 9.65 electrons, and dxy + dx²−y² − (dxz + dyz)/2 − dz² is −0.03, with z along the axis of Vzz. These counts move charge from anions to cations, so they compare only between sites with like neighbours, and to about 0.03 electron. A positive imbalance makes Vzz more positive, but uneven p orbitals, which aren't counted, often outweigh it.", "The gradient at Pd1, Pd2 and Pd3 is what is left of large parts that cancel. In our repeats of gradients over 0.3 × 10²¹ V/m² that passed our other checks, our DFT code's and VASP's sizes differed by over a quarter at 3 of 36 sites of Pd.", "The gradient at Au is less sure than the known error says. Those of linear gold(I) were 11 to 38% too small, and those of square-planar gold(III) up to 1.9 mm/s off, most of all where the measured one is near zero.", "At Zr, Pd1, Pd2 and Pd3, a coarser mesh of k-points may change the gradient by up to a quarter, or by 0.04 × 10²¹ V/m² where it is small."]}, "run_times": {"this_property": ["Our DFT code, r²SCAN single point with electric field gradients (16 atoms, 704 k-points): 3.9 min on 4 vCPUs (Intel Xeon).", "Our DFT code, r²SCAN single point with electric field gradients on a coarser k-mesh as a check (16 atoms, 378 k-points): 2.2 min on 4 vCPUs (Intel Xeon).", "Our DFT code, r²SCAN single point (16 atoms, 378 k-points): 40 s on 16 vCPUs (Intel Xeon).", "Together these used 35 vCPU-minutes."]}}